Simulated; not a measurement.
{"formula": "Ba3ZrSn2O9", "space_group": "P-3m1", "property": "band gap", "method": {"name": "HSE06, without phonons or spin–orbit coupling, but for the values that name the coupling", "program": "dft"}, "notes": ["The change that spin–orbit coupling makes to the gap is from HSE06 made self-consistent with it."], "values": {"band_gap_eV": 4.48, "gap_type": "indirect", "valence_top_at": "A", "conduction_bottom_at": "Γ", "least_direct_gap_eV": 4.75, "least_direct_gap_at": "Γ", "band_gap_with_spin_orbit_eV": 4.47, "least_direct_gap_with_spin_orbit_eV": 4.75}, "structure": {"cell": {"a": 5.875, "c": 7.197}, "sites": [["Ba", "1a", 0, 0, 0], ["Ba", "2d", "1/3", "2/3", 0.3302], ["Zr", "1b", 0, 0, 0.5], ["Sn", "2d", "1/3", "2/3", 0.8339], ["O", "3e", 0.5, 0, 0], ["O", "6i", 0.1677, 0.8323, 0.6683]], "relaxed_in": "r²SCAN", "starting_structure": "a calculated one from the Alexandria database"}, "ground_state": {"method": "r²SCAN", "program": "dft", "energy_above_hull_meV_per_atom": 0, "band_gap_eV": 3.52, "band_gap_with_spin_orbit_eV": 3.52, "magnetic_order": "none"}, "notes_on_the_results": {"on_the_method": {"known_error": "In our tests on crystals other than halides to which it gave 4 to 6 eV, HSE06 missed 14 measured band gaps by 0.4 eV on average, nearly always too narrow, and 28 edges of absorption by as much, either way."}}, "run_times": {"this_property": ["HSE06 single point with band energies (15 atoms, 36 k-points, bands at 2 k-points): 15 s on 16 vCPUs (AMD EPYC).", "HSE06 single point (15 atoms, 18 k-points): 12 s on 16 vCPUs (AMD EPYC).", "HSE06+SOC single point (15 atoms, 18 k-points): 42 s on 16 vCPUs (AMD EPYC).", "Together these used 18 vCPU-minutes."]}}